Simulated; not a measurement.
{"formula": "Y5Ga3", "space_group": "P4/ncc", "property": "relaxed structure and formation energy", "method": {"name": "r²SCAN", "program": "dft", "known_error": "On alloys and other crystals with few anions or none in our tests, it missed measured formation enthalpies by 0.05 eV per atom and volumes by 1.5% on average. Its competing phases and elements may have used any of our builds. Put on one zero, their energies agreed within 0.13 meV per atom in nine of ten, but about one magnetic run in fifty ended in another state."}, "notes": ["The hull is built from a list of measured and predicted phases of these elements, in the same method. Most of those were relaxed by a learned potential and then loosely by DFT, which in a few left the potential's cell as it was.", "In our tests the cohesive energies of 22 transition metals missed by 0.4 eV per atom on average, and a compound carries its elements' errors in proportion.", "The states at the Fermi level are averaged over about 0.1 eV.", "A label such as Y1 counts that element's sites, in the structure's order.", "The formation energy is relative to hcp Y (ferromagnetic in r²SCAN, unlike the real metal; the moments lower that metal by about 40 meV per Y atom) and α-Ga."], "caution": "Some of these results are doubtful; see the notes after them.", "structure": {"origin_choice": 2, "cell": {"a": 7.644, "c": 14.175}, "sites": [["Y", "4c", 0.25, 0.25, 0.2363], ["Y", "16g", 0.0878, 0.5726, 0.3961], ["Ga", "4c", 0.25, 0.25, 0.0044], ["Ga", "8f", 0.1282, 0.8718, 0.25]], "relaxed_in": "r²SCAN", "before_relaxation": {"source": "a measured one from the Crystallography Open Database", "space_group": "P4/ncc", "origin_choice": 2, "cell": {"a": 7.647, "c": 14.147}, "sites": [["Y", "4c", 0.25, 0.25, 0.2397], ["Y", "16g", 0.0777, 0.5879, 0.3973], ["Ga", "4c", 0.25, 0.25, 0.006], ["Ga", "8f", 0.1268, 0.8732, 0.25]]}}, "values": {"formation_energy_eV_per_atom": -0.603, "energy_above_hull_meV_per_atom": 10, "cohesive_energy_eV_per_atom": 4.24, "band_gap_eV": 0.0, "states_at_fermi_level_per_eV_per_atom": 0.68, "unenhanced_sommerfeld_coefficient_mJ_per_K2_per_mol_of_atoms": 1.61, "density_g_per_cm3": 5.24, "volume_Å3_per_atom": 25.88, "magnetic_order": "ferromagnetic", "kind_of_order_is_decided_in_this_method": false, "net_moment_μB_per_formula_unit": 0.64, "dimensions_of_bonding": 3, "is_polar": false, "nearest_neighbours_Å": {"Ga–Ga": 2.63, "Y–Ga": 3.03}, "neighbours": {"Y1": "6 Ga (4 at 3.04, 1 at 3.29 and 1 at 3.80 Å) and 8 Y (4 at 3.47 and 4 at 3.57 Å)", "Y2": "5 Ga at 3.03 to 3.24 Å and 8 Y at 3.42 to 3.93 Å", "Ga1": "10 Y (9 at 3.16 to 3.29 and 1 at 3.80 Å)", "Ga2": "1 Ga at 2.63 Å and 8 Y at 3.03 to 3.10 Å"}, "lowest_mixture_of_other_formulas": [{"formula": "Y3Ga2", "space_group": "I4/mcm", "share_of_atoms": 0.938, "formation_energy_eV_per_atom": -0.653, "structure_is_from": "the Materials Project"}, {"formula": "Y", "share_of_atoms": 0.062}], "energy_above_that_mixture_meV_per_atom": 10}, "measured": ["Measured at an unlisted temperature: a = 7.647 Å and c = 14.147 Å (Zhao and Corbett, Journal of Alloys and Compounds 210, 1, 1994; COD 1528255). The relaxed volume is 0.1% larger. In the measured cell, the relaxed fractional coordinates put every atom within 0.15 Å of its measured place.", "Measured: volume 25.85 Å³/atom (diffraction)."], "notes_on_the_results": {"notes": ["DFT reaches this structure both by itself and after a learned potential has taken the relaxation's first steps. No distortion of lower symmetry was looked for, except any that an order of spins or orbitals brings, so the crystal may be unstable against one.", "Another structure of this formula, one built by analogy with a form of Tb₅Ga₃, in space group I4/mcm, is level with the crystal, and has nearly the same volume.", "The relaxed crystal is itself among the listed phases, one from the Materials Project, and the Materials Project or the COD lists a sample in its space group.", "The magnetic order is undecided, since the lowest states are too close to rank with confidence. DFT often gives a metal weak moments that the real one lacks, so this one's may not be real."]}, "run_times": {"relaxation_and_ground_state": ["The learned potential PET-MAD, first guess at the structure, which DFT may not use (32 atoms): 26 s on 4 vCPUs (AMD EPYC).", "r²SCAN single point, 2 runs (32 atoms, 18 k-points, spin-polarised): 58 to 71 s each on 4 vCPUs (AMD EPYC).", "r²SCAN single point, 14 runs: from 8 s (32 atoms, 75 k-points, light settings) to 2.2 min (64 atoms, 32 k-points, spin-polarised, light settings) on 16 vCPUs (AMD EPYC), summing to 13 min.", "r²SCAN relaxation, 4 runs (32 atoms): from 21 s (75 k-points, 3 steps) to 2.4 min (75 k-points, spin-polarised, 7 steps) on 16 vCPUs (AMD EPYC), summing to 5.2 min.", "r²SCAN single point with band energies (32 atoms, 128 k-points, bands at 58 k-points, spin-polarised): 2.6 min on 16 vCPUs (AMD EPYC).", "Together these used 5.8 vCPU-hours."]}}